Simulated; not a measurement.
{"formula": "YNiC2", "space_group": "Amm2", "property": "sound speeds, the Debye temperature, and rough estimates of the thermal conductivity", "method": {"name": "Christoffel's equation for sound, starting from the crystal as relaxed in PBE", "program": "dft", "run_in": "PBE", "by_quantity": ["Debye temperature, longitudinal speed of sound, transverse speed of sound: PBE, from the elastic constants"], "in_general": "The elastic constants, from strained cells in the ground state's own method, give the speeds and the Debye temperature. Cahill's model gives the conductivity of a glass, and Slack's formula a rough one for the crystal, with no scattering calculated and the anharmonicity guessed from Poisson's ratio. In our test on 51 measured crystals, with r²SCAN's elastic constants, Slack's was typically off by a factor of 2.6, either way. The ground state's own program gives the stresses. Our own scripts fit the elastic constants to them, and apply the published formulas."}, "values": {"longitudinal_sound_speed_of_a_polycrystal_in_km/s": 6.98, "shear_sound_speed_of_a_polycrystal_in_km/s": 4.06, "Debye_mean_of_the_sound_speeds_in_km/s": 4.47, "highest_sound_speed_in_any_direction_in_km/s": 8.14, "lowest_sound_speed_in_any_direction_in_km/s": 3.68, "acoustic_impedance_of_a_polycrystal_in_MRayl": 40.6, "Debye_temperature_from_the_elastic_constants_in_K": 577, "least_lattice_thermal_conductivity_at_300_K_by_Cahill's_model_in_W/(m_K)": 1.27, "lattice_thermal_conductivity_at_300_K_by_Slack's_formula_in_W/(m_K)": null}, "structure": {"cell": {"a": 3.612, "b": 4.516, "c": 6.003}, "sites": [["Y", "2a", 0, 0, 0], ["Ni", "2b", 0.5, 0, 0.3887], ["C", "4e", 0.5, 0.1518, 0.7002]], "relaxed_in": "PBE", "starting_structure": "a calculated one from the Materials Project"}, "notes_on_the_results": {"notes": ["Sound, from the elastic constants by the DFT code's PBE: in a polycrystal 6.98 km/s lengthwise and 4.06 in shear, from a bulk modulus of 156 GPa, a shear modulus of 96.0 GPa and a density of 5.82 g/cm³. Its acoustic impedance is 40.6 MRayl.", "The three waves' speeds in km/s are 5.94, 3.85 and 3.68 along a; 8.06, 4.67 and 3.68 along b; 7.34, 4.67 and 3.85 along c. Over all directions they range from 3.68 to 8.14.", "Debye temperature: 577 K, from a mean speed of 4.47 km/s, which is over the single crystal's directions and weights the slowest waves most.", "Cahill's model gives 1.27 W/(m K) at 300 K for the conductivity that its lattice would have as a glass, which is roughly the least that it could have.", "In PBE it is a metal, whose electrons carry and scatter heat, so Slack's estimate is left out."]}, "run_times": {"this_calculation": ["PBE relaxation in a fixed cell for the elastic constants, 6 runs (4 atoms, 20×20×20 k-mesh): from 58 s to 2.4 min (both of those: 6 steps) on 16 vCPUs, summing to 8.8 min."]}}